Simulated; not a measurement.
{"formula": "NaTlPuCl6", "space_group": "P-31c", "property": "Bader charges", "method": {"name": "r²SCAN+U (U = 1 eV on Pu), with Bader's analysis of the density", "program": "our DFT code", "known_error": "In our tests on over 100 crystals, our DFT code's and VASP's mean charges of an element differed by 0.01 e in the median, and by about 0.3 e at most, in perchlorates, where our DFT code's match a calculation with all the electrons."}, "notes": ["A Bader charge is not an oxidation state: in a salt it's usually smaller, and in an alloy it also counts how the atoms share the space.", "Our own script averages the atoms' charges, and gives any maximum of the density on a bond between two like atoms of a non-metal or metalloid to those atoms.", "The values leave out spin–orbit coupling.", "The remaining notes are on the crystal's structure and ground state.", "An order of f orbitals can distort a crystal far more here than it really does.", "r²SCAN+U can choose the wrong magnetic order, or give one to a crystal that really has none."], "caution": "The crystal's structure or ground state is in some doubt; see the notes after the results.", "values": {"mean_charges_e": {"Na": 0.89, "Tl": 0.82, "Pu": 2.31, "Cl": -0.67}, "mean_basin_volumes_Å3": {"Na": 9.3, "Tl": 33.9, "Pu": 18.1, "Cl": 36.2}}, "structure": {"cell": {"a": 7.113, "c": 13.34}, "sites": [["Na", "2c", "1/3", "2/3", 0.25], ["Tl", "2b", 0, 0, 0], ["Pu", "2d", "2/3", "1/3", 0.25], ["Cl", "12i", 0.0199, 0.3756, 0.6391]], "relaxed_in": "r²SCAN+U (U = 1 eV on Pu)", "starting_structure": "a calculated one from the Alexandria database"}, "ground_state": {"method": "r²SCAN+U", "program": "our DFT code", "energy_above_hull_meV_per_atom": 8, "magnetic_order": "ferromagnetic", "kind_of_order_is_decided_in_this_method": false}, "notes_on_the_results": {"notes": ["The basins leave out 5% of the cell, where the density is under 0.001 electrons per bohr³.", "The remaining notes are on the crystal's structure and ground state.", "The ground state's moments on plutonium are the spins alone, without the orbital moments that spin–orbit coupling brings. The real moments on plutonium, and their order, may be quite different, or they may vanish.", "The magnetic order is undecided, since the lowest states are too close to rank with confidence. The spins lie 7.1 Å or more apart and hardly couple, so they would be paramagnetic at all but the lowest temperatures.", "An order of the f orbitals strains the crystal by up to 1.3% and shifts atoms by up to 0.05 Å, which is averaged out in the structure that is given."]}, "run_times": {"this_property": ["Our DFT code, r²SCAN+U single point with Bader charges (18 atoms, 60 k-points, spin-polarised): 54 s on 16 vCPUs (Intel Xeon)."]}}